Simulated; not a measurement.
{"formula": "CsPuTaO6", "space_group": "Imma", "property": "magnetic ground state among collinear orders", "method": {"name": "r²SCAN+U (U = 1 eV on Pu)", "program": "dft", "known_error": "Our tests don't give its error for the magnetic order of a compound of Np or Pu, and it can choose the wrong order, or give one to a crystal that really has none."}, "notes": ["The moments are spins alone, and a site's is that within a sphere whose radius is about 0.4 of its atom's shortest bond.", "A label such as O3 counts that element's sites, in the structure's order.", "The values with spin–orbit coupling rest on a further run, with no atom moved and the spins started along c. All the others leave it out. A small change in an actinide's spin doesn't show that the coupling matters little.", "The moments on plutonium are the spins alone, without the orbital moment, which opposes the spin and is usually as large or larger. The real moments on plutonium, and their order, may be quite different, or they may vanish.", "With spin–orbit coupling a gap in r²SCAN+U is usually too narrow, so it needn't be nearer the real one than the gap without."], "caution": "Some of these results are doubtful; see the notes after them.", "structure": {"cell": {"a": 7.417, "b": 7.751, "c": 10.727}, "sites": [["Cs", "4e", 0, 0.25, 0.6184], ["Pu", "4a", 0, 0, 0], ["Ta", "4c", 0.25, 0.25, 0.25], ["O", "4e", 0, 0.25, 0.3069], ["O", "4e", 0, 0.25, 0.9254], ["O", "16j", 0.1937, 0.066, 0.1263]], "relaxed_in": "r²SCAN+U (U = 1 eV on Pu)", "starting_structure": "a calculated one from the Alexandria database"}, "values": {"magnetic_order": "antiferromagnetic", "kind_of_order_is_decided_in_this_method": true, "net_moment_μB_per_formula_unit": 0.0, "site_moments_μB": {"Pu": [2.12, -2.12], "O3": [0.08, -0.08]}, "with_spin_orbit": {"sizes_of_spin_moments_μB": {"Pu": 1.88}}, "without_it_on_the_same_k_points": {"sizes_of_spin_moments_μB": {"Pu": 2.12}}, "list_of_orders": [{"order": "the ground state's order (spins opposed in all of the Pu–Pu pairs at 3.88 Å, none at 6.52 Å and none at 7.42 Å)", "energy_meV_per_magnetic_atom": -3.8}, {"order": "spins opposed in all of the Pu–Pu pairs at 3.88 Å, half at 6.52 Å and all at 7.42 Å", "energy_meV_per_magnetic_atom": -2.7}, {"order": "spins opposed in none of the Pu–Pu pairs at 3.88 Å, all at 6.52 Å and none at 7.42 Å", "energy_meV_per_magnetic_atom": -1.7}, {"order": "spins opposed in half of the Pu–Pu pairs at 3.88 Å, half at 6.52 Å and all at 7.42 Å", "energy_meV_per_magnetic_atom": -1.4}, {"order": "parallel spins", "energy_meV_per_magnetic_atom": 0}]}, "ground_state": {"method": "r²SCAN+U", "program": "dft", "energy_above_hull_meV_per_atom": 74}, "notes_on_the_results": {"notes": ["By their coarse meshes of k-points, the list's energies can be several meV off.", "Spins are opposed in all of the Pu–Pu pairs at 3.88 Å. The spins form alternating (010) layers, 3.9 Å apart.", "This is the lowest state found from nine collinear starts. The list's distances and energies, per Pu, are from rougher runs with fewer k-points, on the structure relaxed from parallel spins. With the full k-points, and relaxed only where that promised a gain, this state lies 3.8 meV per Pu below parallel spins. Relaxing this order promised next to no gain, so its structure is the one to which the parallel start relaxed. The list leaves out further states, from −1.3 up.", "The electrons with a U may settle in several states, and this is the lowest that a search found in this cell. A run that starts from free atoms' orbitals, with high parallel spins, ends instead in another insulating state. That lies 19 meV per atom above the lowest state that a search of the orbitals finds, with both on a starting guess that a learned potential had relaxed and DFT hadn't.", "The ground state's band edges weren't searched for again with spin–orbit coupling, so its gap with that may be too wide.", "A run with spin–orbit coupling can settle in several states, so it was started both afresh and from the saved density of a run without the coupling. A further start, from very small moments on Pu, ended 9 meV per Pu atom below the lower of those, which had a gap of 0.92 eV. So that further start gives the values with the coupling. These starts can't rule out a still lower state. Each run that read the density was on the DFT code, and its time includes a repeat of the run that saved it."]}}